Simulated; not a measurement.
{"formula": "LiCeSnBr6", "space_group": "P-31c", "property": "effective masses", "method": {"name": "r²SCAN+U without spin–orbit coupling or phonons, as the bare bands' conductivity masses, averaged over each edge's carriers at 300 K", "program": "The DFT code and BoltzTraP2 26.3.1"}, "notes": ["A carrier's mass is the harmonic mean over directions.", "The distance to the next band is the least at one k-point, among the states within 0.1 eV of the edge.", "A density-of-states mass is that of one band with both spins which would hold as many carriers.", "Spin–orbit coupling on its heavy atoms can change the masses markedly.", "The moments are held in their order, which a real crystal may have lost at 300 K. Another order, even of nearly the same energy, can halve or double a heavy mass.", "Values are capped at 50 mₑ. A heavier mass is only rough, and the interpolation's noise can make it far too light.", "These masses can depend strongly on the U, and with the same U two codes differed by a quarter in one of our tests. Real carriers in such a crystal may hop as small polarons, which are left out.", "The remaining notes are on the crystal's structure and ground state.", "In our tests on UO₂, CeO₂ and CeF₃, the gap in r²SCAN+U was about 1 to 3 eV too narrow (against the measured gaps in Chen and Kaltsoyannis, J. Phys. Chem. C 126, 11426, 2022; Lukens et al., Chemical Science, 2023; and Itoh et al., Journal of Luminescence, 2009).", "r²SCAN+U can choose the wrong magnetic order, or give one to a crystal that really has none."], "caution": "Some of these results are doubtful; see the notes after them.", "values": {"electron_mass_mₑ": "over 50", "electron_masses_by_direction_mₑ": {"in the ab plane": "over 50", "along c": "over 50"}, "electron_density_of_states_mass_mₑ": 18, "effective_density_of_conduction_states_at_300_K_per_cm3": 2e+21, "conduction_bottom_at": "M", "distance_to_the_next_conduction_band_of_its_spin_eV": 0.0, "distance_to_the_conduction_bottom_of_the_other_spin_eV": 0.75, "hole_mass_mₑ": "over 50", "hole_masses_by_direction_mₑ": {"in the ab plane": "over 50", "along c": "over 50"}, "hole_density_of_states_mass_mₑ": 25, "effective_density_of_valence_states_at_300_K_per_cm3": 3.1e+21, "valence_top_at": "Γ", "distance_to_the_next_valence_band_of_its_spin_eV": 0.0, "distance_to_the_valence_top_of_the_other_spin_eV": 0.27}, "structure": {"cell": {"a": 7.181, "c": 13.099}, "sites": [["Li", "2c", "1/3", "2/3", 0.25], ["Ce", "2d", "2/3", "1/3", 0.25], ["Sn", "2b", 0, 0, 0], ["Br", "12i", 0.0165, 0.3543, 0.1272]], "relaxed_in": "r²SCAN+U (U = 1 eV on Ce)", "starting_structure": "a calculated one from the Alexandria database"}, "ground_state": {"method": "r²SCAN+U", "program": "dft", "energy_above_hull_meV_per_atom": 41, "magnetic_order": "ferromagnetic", "kind_of_order_is_decided_in_this_method": false}, "notes_on_the_results": {"notes": ["Electrons, whose edge lies at M: 57 mₑ in the ab plane and 53 along c, with a harmonic mean of 56. Their density-of-states mass, that of one band with both spins which would hold as many carriers as all their valleys do, is 18.3 mₑ. At the edge's own wavevector, the next band of its spin lies 0.03 eV higher. Among the states within 0.1 eV of the edge, that vertical distance falls to zero. The other spin's edge lies about 0.75 eV higher.", "The valence band comes within 0.02 eV of its top at M too.", "Holes, whose edge lies at Γ: 24000 mₑ in the ab plane and 17000 along c, with a harmonic mean of 21000. Their band comes within 0.02 eV of that edge at M, where the gap counts as direct. Their density-of-states mass, that of one band with both spins which would hold as many carriers as all their valleys do, is 24.7 mₑ. Two bands of one spin meet at the edge, to within 5 meV. The other spin's edge lies about 0.27 eV lower.", "HSE06 puts a band edge in another valley, so the masses may differ from these.", "HSE06 puts the valence top in the other spin, so the holes' masses may differ from these.", "The gap of these bands, 2.10 eV, is well under HSE06's, 3.54, so their edges may be other states than the real ones, or have other shapes.", "The conduction band may be cerium's 4f, which r²SCAN misplaces.", "The interpolation failed our checks on a uniform k-mesh of 144 points, so these masses are from one of 1,008, with any finer points near the band edges.", "The remaining notes are on the crystal's structure and ground state.", "The magnetic order is undecided, since the lowest states are too close to rank with confidence. The spins lie 7.2 Å or more apart and hardly couple, so they would be paramagnetic at all but the lowest temperatures."], "on_the_method": {"known_error": "We have no test on magnets or on bands as narrow as its electrons' and holes', whose masses depend strongly on the functional and the U, and whose real carriers often hop as small polarons."}}, "run_times": {"this_property": ["r²SCAN+U single point with band energies, 13 runs (18 atoms, 75 k-points, spin-polarised): from 42 s (bands at 49 k-points) to 11 min (bands at 320 k-points) on 16 vCPUs (Intel Xeon), summing to 39 min.", "BoltzTraP2, band interpolation and Boltzmann transport, 3 runs (18 atoms, 10 bands): from 4 s (30 irreducible k-points) to 11 s (327 irreducible k-points) on 4 vCPUs (AMD EPYC), summing to 19 s.", "Together these used 10 vCPU-hours."]}}